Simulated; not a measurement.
{"formula": "SnP4O12", "space_group": "Pbcn", "property": "refractive index and optical absorption", "method": {"name": "r²SCAN by independent particles, moved to HSE06's gap, without excitons, local fields, phonons or spin–orbit coupling", "program": "dft", "known_error": "In our tests on 54 crystals with direct gaps over 1.2 eV, it missed the refractive index measured below the gap by 3% on average, while Abbe numbers were about a quarter too high, and absorption near the edge was often only half the measured."}, "notes": ["The remaining notes are on the crystal's structure and ground state.", "The gap in r²SCAN is typically 20 to 30% too narrow, by our tests."], "values": {"refractive_index_at_long_wavelengths": 1.56, "electronic_permittivity": 2.44, "refractive_index_at_589_nm": 1.57, "refractive_index_at_589_nm_by_polarisation": {"along a": 1.56, "along b": 1.56, "along c": 1.59}, "birefringence_at_long_wavelengths": 0.026, "birefringence_at_589_nm": 0.027, "abbe_number": 70, "onset_of_direct_absorption_at_1_per_μm_eV": 6.01, "onset_above_band_gap_eV": 0.32, "onset_of_direct_absorption_at_10_per_μm_eV": 7.52, "direct_absorption_at_589_nm_per_μm": 0, "efficiency_of_an_ideal_solar_cell_0.5_μm_thick_by_direct_absorption_percent": 0.0}, "structure": {"cell": {"a": 13.205, "b": 7.893, "c": 9.172}, "sites": [["Sn", "4c", 0, 0.1621, 0.25], ["P", "8d", 0.1498, 0.3339, 0.0028], ["P", "8d", 0.1475, 0.0422, 0.5178], ["O", "8d", 0.0675, 0.0328, 0.6346], ["O", "8d", 0.0708, 0.3295, 0.1224], ["O", "8d", 0.1201, 0.1521, 0.3895], ["O", "8d", 0.1353, 0.436, 0.8732], ["O", "8d", 0.1749, 0.1391, 0.9602], ["O", "8d", 0.2462, 0.1164, 0.5886]], "relaxed_in": "r²SCAN", "starting_structure": "a calculated one from the Materials Project"}, "ground_state": {"method": "r²SCAN", "program": "dft", "energy_above_hull_meV_per_atom": 19, "magnetic_order": "none"}, "notes_on_the_results": {"notes": ["Every transition is moved up by 1.16 eV, which makes the least direct gap 5.69 eV, as in HSE06. That is also its band gap.", "The transition across r²SCAN's least direct gap, at Γ, is forbidden or nearly so: its Kane energy 2|p|²/m is under 0.01 eV. The first transition at that point whose mean Kane energy is 1 eV or more lies 1.82 eV higher.", "Direct absorption that is under 1 per μm, but can still matter in a thick piece, begins at the least direct gap of 5.69 eV.", "The polarisations' onsets lie close together: their spread, from where one reaches 1 per μm to where all do, is 0.07 eV.", "Up to 13 eV, the mean ε₂, smoothed by 0.1 eV, has peaks of 0.37 at 6.6 eV, 0.71 at 7.8 eV and 3.1 at 11.2 eV.", "The onsets share the error of HSE06's gap. In our tests on crystals other than halides to which it gave 4 to 6 eV, HSE06 missed 14 measured band gaps by 0.4 eV on average, nearly always too narrow, and 28 edges of absorption by as much, either way."]}, "run_times": {"this_property": ["HSE06 single point with band energies (68 atoms, 8 k-points, bands at 4 k-points): 36 s on 32 vCPUs (AMD EPYC).", "r²SCAN single point with independent-particle optics (68 atoms, 24 k-points, 415 bands, k·p interpolation between the k-points): 80 s on 16 vCPUs (AMD EPYC).", "r²SCAN single point with independent-particle optics (68 atoms, 24 k-points, 1 k-point for the optics, 127 empty bands): 45 s on 16 vCPUs (AMD EPYC).", "Together these used 53 vCPU-minutes."]}}